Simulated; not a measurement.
{"formula": "MgAgSb", "space_group": "I-4c2", "property": "effective masses", "method": {"name": "r²SCAN without spin–orbit coupling or phonons, as the bare bands' conductivity masses, averaged over each edge's carriers at 300 K", "program": "The DFT code and BoltzTraP2 26.3.1", "known_error": "In our tests against HSE06 with spin–orbit coupling, r²SCAN's mean masses were 8% off for the electrons of 12 semiconductors and 13% off for the holes of nine, which were mostly too light."}, "notes": ["A carrier's mass is the harmonic mean over directions.", "The distance to the next band is the least at one k-point, among the states within 0.1 eV of the edge.", "Coordinates of k are in the reciprocal axes of the conventional cell."], "caution": "The crystal's structure or ground state is in some doubt; see the notes after the results.", "values": {"electron_mass_mₑ": 0.4, "electron_masses_by_direction_mₑ": {"in the ab plane": 0.31, "along c": 1.1}, "electron_density_of_states_mass_mₑ": 0.66, "effective_density_of_conduction_states_at_300_K_per_cm3": 1.3e+19, "conduction_bottom_at": "near k = (0, 0, 0.24)", "distance_to_the_next_conduction_band_eV": 0.55, "hole_mass_mₑ": 0.26, "hole_masses_by_direction_mₑ": {"in the ab plane": 0.28, "along c": 0.24}, "hole_density_of_states_mass_mₑ": 1.2, "effective_density_of_valence_states_at_300_K_per_cm3": 3.5e+19, "valence_top_at": "near k = (0.27, 0.27, 0.56)", "distance_to_the_next_valence_band_eV": 0.52}, "structure": {"cell": {"a": 9.221, "c": 12.653}, "sites": [["Mg", "16i", 0.0276, 0.2809, 0.1133], ["Ag", "4a", 0, 0, 0.25], ["Ag", "4b", 0, 0, 0], ["Ag", "8e", 0.2801, 0.2801, 0.25], ["Sb", "16i", 0.0267, 0.2661, 0.3832]], "relaxed_in": "r²SCAN", "starting_structure": "a measured one from the Crystallography Open Database"}, "ground_state": {"method": "r²SCAN", "program": "dft", "energy_above_hull_meV_per_atom": 23, "magnetic_order": "none"}, "notes_on_the_results": {"notes": ["The remaining notes are on the crystal's structure and ground state.", "In r²SCAN, a gap as narrow as this crystal's is often half the real one, or less."]}, "run_times": {"this_property": ["r²SCAN single point with band energies, 6 runs (24 atoms, 75 k-points): from 22 s (bands at 18 k-points) to 4.7 min (bands at 320 k-points) on 16 vCPUs (AMD EPYC), summing to 13 min.", "r²SCAN single point with band energies (24 atoms, 75 k-points, bands at 1 k-point): 75 s on 4 vCPUs (AMD EPYC).", "BoltzTraP2, band interpolation and Boltzmann transport (24 atoms, 5 bands, 601 irreducible k-points): 8 s on 4 vCPUs (AMD EPYC).", "Together these used 3.5 vCPU-hours."]}}